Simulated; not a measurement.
{"subject": "Diffusion of one Ru adatom on W(110) with Co in a quarter of its top layer", "series": ["Adatoms on W(110) with Co in a quarter of its top layer, in which the adatom changes", "Ru adatoms on W(110), with a solute in a quarter of its top layer, in which the solute changes"], "substrate": "The cell has Co₄W₆₀ and one adatom, in 10.93 × 10.93 Å at 109°, and is 22.2 Å high. It was cut from the bcc crystal (a = 3.154 Å in PBEsol), with close-packed rows along x, and its lowest 32 atoms are held. The added element's arrangement is a chosen model, p(2×2), and wasn't compared with others, such as mixed, clustered or misfitted ones. In PBEsol the slab's moments of over 0.3 μB are all parallel. The clean slab was relaxed in each semilocal method, also from one random shake, which found nothing lower by over 0.02 eV. No other reconstruction was tried, whatever the real face does.", "method": {"PBEsol": "Plane-wave PAW in the DFT code, with a cutoff of 420 eV (the middle of a smooth one), 3 × 3 k-points centred on Γ, Gaussian smearing of 0.15 eV extrapolated to zero, and a dipole correction. Spin is collinear, with a free moment. Each site and saddle is converged to 0.03 eV/Å on DFT's own forces, and each saddle's DFT curvature along its path is negative or nearly zero, unless a doubt says otherwise. Forces had an SCF tolerance of 1e-6 eV an atom, which is looser than the default. Each energy had the default, and the program's search for lower electronic states. In a magnetic slab that search keeps the order of the slab's moments.", "r²SCAN+rVV10": "Converged in the same way at its own lattice constant (+0.2%), with a cutoff of 510 eV. PBEsol's points didn't give its barriers, so it had a search of its own, from those paths.", "RPBE": "Converged in the same way at its own lattice constant (+1.4%), with a cutoff of 420 eV. PBEsol's points didn't give its barriers, so it had a search of its own, from those paths.", "search": "The learned potential PET-OMat-S v1.0.0, corrected to this case's 33 PBEsol points, proposed the structures. From 14 unlike places it found 2 sites and traced 5 paths between sites, and 5 exchanges with one surface atom, of which DFT followed the lowest if it came within about 0.6 eV of the hops. Every energy here is DFT's, but which sites a saddle joins, and the stability of each point in other directions, rest on that corrected potential.", "left_out": "The energies have no zero-point or thermal part, and no spin–orbit coupling. The cell is neutral, and the surface has no defects but those named."}, "known_errors": ["No measurement on a strained, capped, alloyed or partly covered metal was compared. Against 87 measured barriers on flat faces, mostly of metals, r²SCAN+rVV10's median error is 26% (0.08 eV), more often too high than too low, which misses our mark of 20%. Between cases that share an adatom or a substrate and differ by over 0.1 eV, it has the right order in 169 of 186 pairs, with a mean error of 47% of the mean difference. The measurements have errors too, and those of different laboratories sometimes differ severalfold. On the 67 that all three have, the median errors are 25% in r²SCAN+rVV10, 26% in PBEsol and 19% in RPBE.", "Against 26 measured adsorption energies of metal atoms, nearly all on metals, r²SCAN+rVV10's median error is 26% (0.53 eV; always guessing the measured median gives 15%), and it binds too strongly in 21. That misses our mark of 10%.", "A harder search from other starts, begun on another potential, was made for 24 random cases of this sort. It changed none of 31 barriers by over 0.03 eV, and 2 more had a value in only one of the searches. Rearranged structures are only met by chance, and it met one over 0.1 eV below the usual search's lowest in 1 of those cases. In one its lowest site was 1.6 eV (20%) higher.", "In 15 random cases on flat metals, two more layers with a finer k-mesh and more vacuum changed barriers by a mean of 0.01 eV (2% of their mean size) and at most 0.03 eV, and adsorption energies by a mean of 0.04 eV (1% or less of their mean size) and at most 0.14 eV. In 1 case the larger cell gave no barrier. In one more the two cells' lowest sites were unlike structures, 2.8 eV apart.", "In 11 random cases on flat metals, a wider cell changed barriers by a mean of 0.01 eV (3% of their mean size) and at most 0.07 eV, and adsorption energies by a mean of 0.04 eV (1% of their mean size) and at most 0.11 eV. In one more the two cells' lowest sites were unlike structures, 1.1 eV apart."], "meanings": "An adsorption energy is from the clean slab and the free atom, and is negative where the atom binds. A barrier for hopping is the highest saddle on the lowest route that was found from the adatom's lowest site to a copy of it, less that site's energy. A structure counts as rearranged, and not as a site, if an atom of the slab has left its place, or if the adatom lies over 2 Å below where it would touch the slab from above (by covalent radii). In an exchange the adatom takes a surface atom's place, and that atom becomes the adatom. Its barrier also counts from the lowest site.", "doubts": ["Some of these results are doubtful; see the notes after them."], "energies_eV": {"barrier for hopping, in the easiest direction": {"PBEsol": 0.999, "r²SCAN+rVV10": 0.941, "RPBE": 0.87}, "barrier for exchange with a surface atom": {"RPBE": 1.493}, "adsorption energy": {"PBEsol": -7.559, "r²SCAN+rVV10": -6.668, "RPBE": -6.124}}, "not_found": ["The barrier for exchange with a surface atom isn't given in PBEsol, as PBEsol's lowest route ends halfway, with the two atoms sharing one place, and the rest of the way may be far higher. That route's top lies 1.07 eV above the site.", "The energy after an exchange from the adatom's lowest site isn't given in PBEsol, as that exchange was followed only halfway."], "agreement_between_methods": ["The barrier for hopping spans 0.129 eV among these 3 methods, or 14% of their mean size.", "The adsorption energy spans 1.435 eV among these 3 methods, or 21% of their mean size.", "They agree on the sign of each energy that more than one of them gives."], "rates_per_second": {"about": "At 25, 100, 250 and 400 °C, for crossing one copy of that saddle from the site that its barrier counts from, by transition-state theory with no tunnelling or recrossing. Every method takes PBEsol's prefactors, which treat the adatom alone, on a held slab, as a quantum harmonic oscillator. The prefactors haven't been checked against measurements, and an error of 0.1 eV in a barrier changes a rate 49-fold at 25 °C and 5.6-fold at 400 °C.", "hopping, in the easiest direction": {"prefactor": "2.4e12, 2.4e12, 2.4e12, 2.4e12 (from vibrations of 2.8, 4.0 and 6.4 THz at the site, and 4.1 and 7.2 THz across the saddle)", "PBEsol": "3.1e-5, 7.6e-2, 5.6e2, 7.9e4", "r²SCAN+rVV10": "2.9e-4, 4.6e-1, 2.0e3, 2.1e5", "RPBE": "4.7e-3, 4.2e0, 9.9e3, 7.3e5", "fastest_over_slowest": "1.5e2, 55, 17, 9.2"}, "exchange with a surface atom": {"prefactor": "2.4e12, 2.4e12, 2.4e12, 2.4e12 (assumed to be that for hopping in the easiest direction, so these rates may be tenfold off or more)", "RPBE": "1.4e-13, 1.6e-8, 9.8e-3, 1.6e1"}}, "routes_in_PBEsol": {"barrier for hopping, in the easiest direction": "Routes of this height span the whole plane. On the corrected potential one of them has 2 moves, of 2.6 and 2.9 Å, and advances by (1.8, -5.2) Å."}, "sites_and_saddles_in_PBEsol": {"lowest site": {"place": "a long bridge (the lattice's own site)", "nearest_neighbours_A": "1 Co at 2.37, 1 W at 2.42, 2 W at 2.57", "height_over_the_clean_slab's_outermost_atom_A": 1.52, "most_displaced_atom_of_the_slab": "Co, by 0.30 Å", "adatom's_Bader_charge_e": -0.51, "adatom's_Hirshfeld_moment_muB_along_the_top_layer's": 0.13, "change_in_the_work_function_eV": -0.2, "atoms_around_the_adatom_A": "Ru 0.00 0.00 0.00; Co 0.99 1.40 -1.63; W -1.12 -1.58 -1.46; W 1.64 -1.32 -1.46; W -1.79 1.11 -1.46; W -0.10 -0.14 -3.60; W 3.54 1.17 -1.52; W -0.08 3.73 -1.52"}, "saddle of the hop": {"energy_over_the_lowest_site_eV": 0.999, "place": "0.2 Å from a short bridge", "nearest_neighbours_A": "1 W at 2.29, 1 W at 2.35", "height_over_the_clean_slab's_outermost_atom_A": 1.84, "most_displaced_atom_of_the_slab": "W, by 0.13 Å", "adatom's_Bader_charge_e": -0.47, "adatom's_Hirshfeld_moment_muB_along_the_top_layer's": 0.05, "change_in_the_work_function_eV": -0.23, "adatom's_rough_share_of_the_motion_along_the_path": 0.92, "atoms_around_the_adatom_A": "Ru 0.00 0.00 0.00; W 1.45 -0.13 -1.77; W -1.45 -0.23 -1.84; Co 0.53 2.43 -1.98; W -0.36 -2.72 -1.77; W -2.22 2.38 -1.82; Co 2.30 -2.76 -2.03; W -0.42 1.09 -3.96"}, "saddle of the exchange, whose barrier isn't given": {"energy_over_the_lowest_site_eV": 1.069, "nearest_neighbours_A": "1 Co at 2.29, 1 W at 2.34, 1 W at 2.51, 1 W at 2.57", "height_over_the_clean_slab's_outermost_atom_A": 0.17, "most_displaced_atom_of_the_slab": "W, by 1.30 Å, with its neighbours 1 Co at 2.30, 1 Ru at 2.34, 1 W at 2.55, 1 W at 2.64, 1 W at 2.77 Å", "adatom's_Bader_charge_e": -0.63, "adatom's_Hirshfeld_moment_muB_along_the_top_layer's": 0.0, "change_in_the_work_function_eV": 0.07, "adatom's_rough_share_of_the_motion_along_the_path": 0.43, "atoms_around_the_adatom_A": "Ru 0.00 0.00 0.00; Co 2.14 -0.77 -0.22; W -2.03 -1.09 0.40; W -0.17 0.89 -2.34; W 0.83 2.43 -0.14; W -1.99 2.09 -0.20; W 0.74 -1.70 -2.26; W -0.19 -3.08 -0.16; W -2.03 -1.70 -2.17; W 2.56 0.86 -2.25; W -2.89 0.86 -2.30; W 2.57 -3.12 -0.11; Co -4.04 -0.28 -0.39; W 3.52 2.14 -0.17"}, "halfway structure of the exchange": {"energy_over_the_lowest_site_eV": 0.972, "nearest_neighbours_A": "1 W at 2.33, 1 Co at 2.36, 1 W at 2.49, 1 W at 2.66, 1 W at 2.79", "height_over_the_clean_slab's_outermost_atom_A": 0.05, "most_displaced_atom_of_the_slab": "W, by 1.61 Å, with its neighbours 1 Co at 2.29, 1 Ru at 2.33, 1 W at 2.47, 1 W at 2.89 Å", "adatom's_Bader_charge_e": -0.66, "adatom's_Hirshfeld_moment_muB_along_the_top_layer's": -0.01, "change_in_the_work_function_eV": -0.11, "atoms_around_the_adatom_A": "Ru 0.00 0.00 0.00; W -1.91 -0.97 0.92; Co 2.32 -0.42 -0.12; W 0.06 1.08 -2.25; W 1.04 2.45 -0.06; W 0.95 -1.52 -2.14; W -1.76 2.28 -0.08; W 0.02 -2.90 -0.01; W -1.80 -1.47 -2.04; W -2.67 1.06 -2.19; W 2.79 1.05 -2.15; Co -3.72 -0.16 -0.24; W 2.75 -2.85 -0.01; W -2.76 -3.10 0.01"}, "other site 1": {"energy_over_the_lowest_site_eV": 0.066, "place": "0.3 Å from a long bridge (the lattice's own site)", "nearest_neighbours_A": "2 W at 2.38, 1 W at 2.60", "height_over_the_clean_slab's_outermost_atom_A": 1.79, "most_displaced_atom_of_the_slab": "W, by 0.08 Å", "adatom's_Bader_charge_e": -0.56, "adatom's_Hirshfeld_moment_muB_along_the_top_layer's": 0.08, "change_in_the_work_function_eV": -0.26, "atoms_around_the_adatom_A": "Ru 0.00 0.00 0.00; W 1.20 1.11 -1.73; W -0.65 -1.50 -1.73; W -1.59 1.12 -1.73; Co 2.06 -1.46 -1.94; W 0.28 -0.20 -3.89; Co 0.34 3.67 -1.99; Co -3.35 -1.55 -1.99"}}, "in_the_other_searches": {"r²SCAN+rVV10": {"lowest site": {"place": "0.3 Å from a long bridge (the lattice's own site)", "nearest_neighbours_A": "2 W at 2.38, 1 W at 2.64", "size_of_the_adatom's_moment_muB": 0.21}, "saddle of the easiest hop": {"place": "a short bridge", "nearest_neighbours_A": "1 W at 2.31, 1 W at 2.36", "size_of_the_adatom's_moment_muB": 0.61}}, "RPBE": {"lowest site": {"place": "0.3 Å from a long bridge (the lattice's own site)", "nearest_neighbours_A": "2 W at 2.41, 1 W at 2.65", "size_of_the_adatom's_moment_muB": 0.02}, "saddle of the easiest hop": {"place": "0.2 Å from a short bridge", "nearest_neighbours_A": "1 W at 2.33, 1 W at 2.39", "size_of_the_adatom's_moment_muB": 0.15}}}, "clean_surface": {"work_function_eV": {"PBEsol": 4.74, "r²SCAN+rVV10": 4.82, "RPBE": 4.51}, "top_layer's_d_band_centre_from_the_Fermi_level_eV": {"PBEsol": {"Co": -1.2, "W": -0.06}}, "largest_Hirshfeld_moment_of_an_atom_muB": {"PBEsol": 0.8, "r²SCAN+rVV10": 1.79, "RPBE": 1.29}}, "free_atom": {"moment_muB": {"PBEsol": 4.0, "r²SCAN+rVV10": 4.0, "RPBE": 4.0}}, "notes_on_the_results": {"doubts": ["For the lowest site, the program warned in r²SCAN+rVV10 that it couldn't confirm the electronic state as the lowest."]}, "run_times": ["r²SCAN+rVV10 relaxation of a bulk metal in the DFT code (1 atoms): 9 s on 8 vCPUs (AMD EPYC).", "r²SCAN+rVV10 relaxation of a clean slab (64 atoms): 630 s on 16 vCPUs (AMD EPYC).", "PBEsol relaxation of a bulk metal in the DFT code (1 atoms): 8 s on 8 vCPUs (AMD EPYC).", "PBEsol relaxation of a clean slab, 2 runs (64 atoms): 74 to 529 s each on 16 vCPUs (AMD EPYC, Intel Xeon).", "search for sites and paths on the learned potential PET-OMat-S v1.0.0 (65 atoms): 210 s on 8 vCPUs (Intel Xeon).", "PBEsol single points that steer the search in the DFT code, 7 runs (65 atoms): 229 to 612 s each on 16 vCPUs (AMD EPYC, Intel Xeon).", "search for sites and paths on the learned potential PET-OMat-S v1.0.0, corrected to the DFT points so far, 15 runs (65 atoms): 133 to 408 s each on 8 vCPUs (AMD EPYC, Intel Xeon).", "PBEsol points that settle a minimum, and its search for lower states, in the DFT code, 3 runs (65 atoms): 1,452 to 5,645 s each on 16 vCPUs (Intel Xeon).", "PBEsol points that settle a saddle, and its search for lower states, in the DFT code, 3 runs (65 atoms): 949 to 3,037 s each on 16 vCPUs (AMD EPYC, Intel Xeon).", "PBEsol single point of a clean slab, with the search for lower states, in the DFT code (64 atoms): 520 s on 16 vCPUs (AMD EPYC).", "PBEsol states of a free atom in the DFT code (1 atoms): 14 s on 8 vCPUs (AMD EPYC).", "PBEsol single points for the adatom's vibrations in the DFT code, 2 runs (65 atoms): 671 to 1,028 s each on 16 vCPUs (AMD EPYC 9755, Intel Xeon).", "r²SCAN+rVV10 single point of a clean slab, with the search for lower states, in the DFT code (64 atoms): 2,141 s on 16 vCPUs (Intel Xeon).", "r²SCAN+rVV10 states of a free atom in the DFT code (1 atoms): 43 s on 8 vCPUs (AMD EPYC).", "r²SCAN+rVV10 points that settle a minimum, and its search for lower states, in the DFT code, 2 runs (65 atoms): 2,192 to 2,303 s each on 16 vCPUs (AMD EPYC, Intel Xeon).", "r²SCAN+rVV10 points that settle a saddle, and its search for lower states, in the DFT code, 3 runs (65 atoms): 1,783 to 5,791 s each on 16 vCPUs (AMD EPYC, Intel Xeon).", "r²SCAN+rVV10 single points that steer the search in the DFT code, 5 runs (65 atoms): 662 to 2,623 s each on 16 vCPUs (AMD EPYC, Intel Xeon).", "RPBE relaxation of a bulk metal in the DFT code (1 atoms): 7 s on 8 vCPUs (AMD EPYC).", "RPBE relaxation of a clean slab, 2 runs (64 atoms): 203 to 4,299 s each on 16 vCPUs (Intel Xeon).", "RPBE single point of a clean slab, with the search for lower states, in the DFT code (64 atoms): 1,408 s on 16 vCPUs (Intel Xeon).", "RPBE states of a free atom in the DFT code (1 atoms): 16 s on 8 vCPUs (AMD EPYC).", "RPBE points that settle a minimum, and its search for lower states, in the DFT code, 3 runs (65 atoms): 661 to 925 s each on 16 vCPUs (AMD EPYC, Intel Xeon).", "RPBE points that settle a saddle, and its search for lower states, in the DFT code, 3 runs (65 atoms): 906 to 1,770 s each on 16 vCPUs (AMD EPYC, Intel Xeon).", "RPBE single points that steer the search in the DFT code, 5 runs (65 atoms): 150 to 574 s each on 16 vCPUs (AMD EPYC, Intel Xeon).", "RPBE points that settle a minimum, and its search for lower states, in the DFT code (65 atoms): 75 s on one H100.", "RPBE points that settle a saddle, and its search for lower states, in the DFT code (65 atoms): 79 s on one H100."]}